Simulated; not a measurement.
{"material": "amorphous Ti₀.₆Be₀.₄O₁.₃₇N₀.₁₅ on GaN", "family": "amorphous insulators on GaN and silicon carbide", "design": {"channel": "GaN", "host": "Ti", "guest": "Be", "share": 0.4, "nitrogen": 0.1}, "what": "one cell of amorphous Ti₀.₆Be₀.₄O₁.₃₇N₀.₁₅", "formula": "Be18Ti27N6O63", "method": "Quenched from the melt with the learned potential PET-MAD, which also gave the vibrations, and relaxed with its cell in r²SCAN (our DFT code). The gap with vibrations is from one snapshot, so its difference from the gap at rest is noisy. A gap is at Γ. It passes over one filled level for every 20 anions, and up to as many empty ones that are spread over fewer than ten atoms. The optical permittivity is from r²SCAN in VASP.", "check_against_measurements": {"summary": "Barriers for holes were compared with 18 photoemission values from three groups, mostly of simple oxides on GaN. A change of insulator within one group's values was 0.63 eV off, against 1.03 eV for predicting no change, but among the metal oxides alone it was hardly better than predicting no change. Barriers for electrons failed the same check (1.6 eV off, no better than no change), and oxynitrides, the interface's own dipole and the other properties are unchecked.", "properties": {"barrier for holes": {"bar": "missed, with an error in a change of 0.63 eV, where 0.5 was allowed and predicting no change gives 1.03", "least_change_taken_as_resolved": "0.65 eV"}}, "failed": {"barrier for electrons": "an error in a change of 1.63 eV, against a bar of 0.50 and 1.60 for predicting no change"}}, "known_limit": "Against 12 measured cases on GaN and SiC, ten of this method's conduction edges were within about 0.8 eV, as often high as low. MgO's was about 3 eV too low, and that of an oxide of Al and Ti 1.5 eV too high. So a change in the barrier for electrons between insulators was no better than predicting none.", "caveats": ["By our own rule, a cell is partly crystallised if its cations' strongest Bragg peak is over half a perfect crystal's. Glassy ones have 0.15 to 0.4 of it, and some lie between.", "The hybrid's gaps of these glasses can miss those of real films by about 2 eV either way. Silica's is 9.9 eV against a measured 8.9 (Afanas'ev and Stesmans, 2000), and MgO's barriers on GaN are 2.3 eV for holes and 0.1 for electrons, against a measured 1.2 and 2.8 (Supardan and colleagues, 2019)."], "quench_ps": 15.0, "partly_crystallised": false, "density_g_cm3": 3.152, "optical_permittivity_zz": 4.281, "gap_ev": {"r2scan": 3.178, "hse06": 4.298, "dielectric_dependent_pbe0": 4.909, "dielectric_dependent_pbe0_with_vibrations": 4.682}, "cations": {"Be": {"anions_around": 3.5, "median_bond_angstrom": 1.601}, "Ti": {"anions_around": 5.37, "median_bond_angstrom": 1.931}}, "largest_force_left_ev_angstrom": 0.025, "structure_from_learned_potential": {"lattice_angstrom": [[11.048, 0.0, 0.0], [0.0, 11.048, 0.0], [0.0, 0.0, 11.048]], "sites_fractional": [["O", 0.9793, 0.0684, 0.4571], ["O", 0.0388, 0.9179, 0.6974], ["O", 0.6943, 0.1703, 0.0877], ["O", 0.5275, 0.4088, 0.4615], ["Ti", 0.1441, 0.8739, 0.0823], ["Ti", 0.7161, 0.9739, 0.0184], ["Be", 0.8396, 0.3825, 0.5143], ["Ti", 0.8291, 0.4573, 0.9982], ["O", 0.868, 0.0699, 0.9872], ["O", 0.5606, 0.6674, 0.2969], ["N", 0.1028, 0.4214, 0.2503], ["Ti", 0.5735, 0.9682, 0.7797], ["Ti", 0.9759, 0.7457, 0.6523], ["N", 0.4289, 0.4744, 0.9203], ["O", 0.6738, 0.0891, 0.3887], ["Ti", 0.8669, 0.1992, 0.1166], ["Be", 0.6561, 0.3849, 0.5149], ["O", 0.1279, 0.8387, 0.2603], ["O", 0.8459, 0.1607, 0.274], ["Be", 0.3438, 0.7166, 0.1104], ["O", 0.0391, 0.6041, 0.628], ["Be", 0.7179, 0.2235, 0.3487], ["O", 0.8219, 0.8353, 0.0173], ["Be", 0.4558, 0.6029, 0.2238], ["O", 0.749, 0.2931, 0.4633], ["O", 0.8058, 0.703, 0.4386], ["Be", 0.7183, 0.4142, 0.2012], ["Ti", 0.6924, 0.7847, 0.5472], ["O", 0.5853, 0.8636, 0.6487], ["O", 0.4265, 0.017, 0.7667], ["O", 0.1578, 0.1179, 0.6187], ["N", 0.4107, 0.4531, 0.2373], ["O", 0.4667, 0.6584, 0.0818], ["Be", 0.7418, 0.5826, 0.6252], ["O", 0.7517, 0.4514, 0.6017], ["O", 0.5024, 0.2538, 0.8114], ["O", 0.3109, 0.6704, 0.2427], ["O", 0.0232, 0.8178, 0.4929], ["O", 0.4709, 0.1166, 0.2044], ["Ti", 0.1675, 0.1283, 0.9845], ["Ti", 0.7349, 0.652, 0.3012], ["Ti", 0.6003, 0.0135, 0.5157], ["O", 0.381, 0.7575, 0.4503], ["Ti", 0.0468, 0.6329, 0.9186], ["O", 0.0054, 0.4669, 0.9683], ["O", 0.4239, 0.8902, 0.2719], ["O", 0.7881, 0.9429, 0.5409], ["O", 0.0354, 0.2149, 0.0755], ["Ti", 0.9587, 0.5016, 0.3013], ["O", 0.081, 0.6175, 0.353], ["Ti", 0.2908, 0.8397, 0.3549], ["Be", 0.517, 0.388, 0.3234], ["Ti", 0.3049, 0.1478, 0.218], ["O", 0.6681, 0.4986, 0.0815], ["O", 0.2399, 0.393, 0.8143], ["O", 0.807, 0.7023, 0.6756], ["O", 0.2954, 0.4944, 0.4581], ["Ti", 0.9916, 0.7678, 0.3289], ["Be", 0.4206, 0.4773, 0.5221], ["O", 0.6125, 0.6248, 0.8239], ["Ti", 0.2393, 0.5242, 0.3137], ["Ti", 0.4005, 0.3854, 0.7731], ["O", 0.8901, 0.1118, 0.7103], ["Be", 0.0381, 0.4734, 0.5767], ["O", 0.2748, 0.2002, 0.3756], ["O", 0.6285, 0.8509, 0.9055], ["O", 0.061, 0.1771, 0.8477], ["Ti", 0.2999, 0.1308, 0.5197], ["O", 0.6532, 0.0776, 0.6636], ["N", 0.8634, 0.3758, 0.1436], ["O", 0.0403, 0.7363, 0.0516], ["Ti", 0.101, 0.3744, 0.0928], ["Be", 0.8923, 0.7219, 0.0767], ["O", 0.1937, 0.6243, 0.8654], ["O", 0.954, 0.4441, 0.4629], ["Be", 0.7897, 0.0214, 0.6687], ["O", 0.5121, 0.288, 0.0497], ["N", 0.2569, 0.2621, 0.1056], ["O", 0.3341, 0.2418, 0.661], ["O", 0.2844, 0.1597, 0.8796], ["Ti", 0.8425, 0.0208, 0.3839], ["Be", 0.2619, 0.5091, 0.9055], ["Ti", 0.0802, 0.9805, 0.5491], ["Be", 0.5739, 0.214, 0.1604], ["Be", 0.5141, 0.9811, 0.2108], ["Be", 0.501, 0.7823, 0.3639], ["O", 0.7582, 0.4931, 0.317], ["O", 0.0738, 0.358, 0.646], ["O", 0.6311, 0.9439, 0.1482], ["Ti", 0.5559, 0.5726, 0.9731], ["Be", 0.3904, 0.1512, 0.7834], ["O", 0.9708, 0.7434, 0.8218], ["O", 0.2323, 0.9675, 0.4633], ["Ti", 0.1577, 0.2564, 0.7308], ["O", 0.2156, 0.0327, 0.1403], ["N", 0.8874, 0.6622, 0.218], ["O", 0.7515, 0.3438, 0.9046], ["O", 0.8099, 0.9215, 0.7878], ["O", 0.6249, 0.3087, 0.2612], ["Be", 0.545, 0.6002, 0.699], ["Ti", 0.7747, 0.7696, 0.8618], ["O", 0.4501, 0.0687, 0.5052], ["O", 0.6161, 0.6376, 0.5848], ["O", 0.2798, 0.8123, 0.0401], ["Ti", 0.6233, 0.2404, 0.9324], ["O", 0.8825, 0.899, 0.2903], ["O", 0.6322, 0.0765, 0.9013], ["Ti", 0.9529, 0.0317, 0.8299], ["Ti", 0.3734, 0.389, 0.0838], ["O", 0.2322, 0.4834, 0.0456], ["O", 0.096, 0.9742, 0.9539], ["O", 0.8386, 0.627, 0.962], ["O", 0.6065, 0.8576, 0.4225], ["O", 0.4446, 0.5042, 0.6635]]}, "structure_after_r2scan": {"lattice_angstrom": [[10.814, -0.046, -0.066], [-0.046, 11.224, 0.014], [-0.066, 0.014, 11.054]], "sites_fractional": [["O", 0.9837, 0.0679, 0.4574], ["O", 0.0449, 0.9108, 0.7041], ["O", 0.6913, 0.1698, 0.089], ["O", 0.5301, 0.409, 0.4604], ["Ti", 0.1431, 0.8763, 0.0833], ["Ti", 0.714, 0.9699, 0.0158], ["Be", 0.8455, 0.3838, 0.5169], ["Ti", 0.8282, 0.4547, 0.9968], ["O", 0.8662, 0.0652, 0.9911], ["O", 0.5585, 0.6729, 0.2925], ["N", 0.1049, 0.4278, 0.2487], ["Ti", 0.5686, 0.9686, 0.7767], ["Ti", 0.9846, 0.7415, 0.6552], ["N", 0.4328, 0.4712, 0.9196], ["O", 0.6755, 0.0913, 0.3908], ["Ti", 0.865, 0.1968, 0.1165], ["Be", 0.6603, 0.3855, 0.5148], ["O", 0.1244, 0.8381, 0.2609], ["O", 0.8484, 0.1622, 0.2749], ["Be", 0.3453, 0.7211, 0.1068], ["O", 0.0464, 0.6006, 0.632], ["Be", 0.7198, 0.2243, 0.3519], ["O", 0.8203, 0.8311, 0.0152], ["Be", 0.4541, 0.6044, 0.2187], ["O", 0.7538, 0.2939, 0.4659], ["O", 0.8075, 0.7056, 0.4339], ["Be", 0.7204, 0.4114, 0.2014], ["Ti", 0.6906, 0.788, 0.5446], ["O", 0.5824, 0.8638, 0.6455], ["O", 0.4205, 0.0215, 0.7573], ["O", 0.1572, 0.1149, 0.6262], ["N", 0.4144, 0.456, 0.2352], ["O", 0.467, 0.6587, 0.0757], ["Be", 0.7455, 0.5871, 0.6176], ["O", 0.7562, 0.4566, 0.5993], ["O", 0.5041, 0.2529, 0.8088], ["O", 0.311, 0.6694, 0.2347], ["O", 0.0264, 0.8166, 0.4978], ["O", 0.4679, 0.1181, 0.2085], ["Ti", 0.1679, 0.1299, 0.9855], ["Ti", 0.7325, 0.6474, 0.3004], ["Ti", 0.5997, 0.0126, 0.515], ["O", 0.377, 0.7584, 0.4467], ["Ti", 0.05, 0.6317, 0.9201], ["O", 0.0043, 0.4674, 0.965], ["O", 0.42, 0.8938, 0.2732], ["O", 0.7898, 0.9418, 0.5409], ["O", 0.0346, 0.2139, 0.0784], ["Ti", 0.961, 0.5046, 0.3042], ["O", 0.0803, 0.6207, 0.3538], ["Ti", 0.2843, 0.8464, 0.3586], ["Be", 0.5189, 0.3881, 0.3227], ["Ti", 0.2988, 0.1492, 0.2243], ["O", 0.6662, 0.4941, 0.0823], ["O", 0.239, 0.3932, 0.8118], ["O", 0.8112, 0.7051, 0.6694], ["O", 0.2974, 0.4969, 0.4575], ["Ti", 0.9833, 0.7689, 0.3318], ["Be", 0.4241, 0.4776, 0.5215], ["O", 0.6167, 0.6275, 0.8216], ["Ti", 0.24, 0.5316, 0.3133], ["Ti", 0.4023, 0.3848, 0.7718], ["O", 0.9002, 0.1022, 0.7053], ["Be", 0.0424, 0.4724, 0.5808], ["O", 0.2678, 0.2027, 0.3807], ["O", 0.625, 0.8498, 0.9007], ["O", 0.0587, 0.1786, 0.8537], ["Ti", 0.298, 0.1344, 0.524], ["O", 0.6552, 0.0736, 0.6642], ["N", 0.866, 0.3742, 0.1414], ["O", 0.0425, 0.735, 0.0515], ["Ti", 0.0952, 0.3734, 0.0938], ["Be", 0.8911, 0.7191, 0.0744], ["O", 0.1996, 0.6237, 0.8678], ["O", 0.9604, 0.446, 0.4637], ["Be", 0.7923, 0.0157, 0.6694], ["O", 0.5094, 0.2848, 0.0499], ["N", 0.2562, 0.2611, 0.1101], ["O", 0.3323, 0.2452, 0.6613], ["O", 0.2869, 0.162, 0.8812], ["Ti", 0.8443, 0.0229, 0.3833], ["Be", 0.2618, 0.5045, 0.9037], ["Ti", 0.0794, 0.9782, 0.556], ["Be", 0.5714, 0.2139, 0.1621], ["Be", 0.51, 0.9846, 0.2106], ["Be", 0.4973, 0.7868, 0.3577], ["O", 0.7612, 0.491, 0.3168], ["O", 0.0641, 0.3544, 0.6495], ["O", 0.6257, 0.9447, 0.1453], ["Ti", 0.5583, 0.5728, 0.9715], ["Be", 0.3901, 0.154, 0.7818], ["O", 0.9686, 0.739, 0.8248], ["O", 0.2315, 0.9698, 0.468], ["Ti", 0.1525, 0.2545, 0.7333], ["O", 0.2107, 0.0337, 0.1449], ["N", 0.8844, 0.6653, 0.2166], ["O", 0.7516, 0.3394, 0.9054], ["O", 0.8107, 0.9209, 0.7906], ["O", 0.626, 0.3077, 0.2618], ["Be", 0.5477, 0.6008, 0.6968], ["Ti", 0.7714, 0.7646, 0.8625], ["O", 0.4498, 0.0736, 0.5029], ["O", 0.6157, 0.6402, 0.5814], ["O", 0.2833, 0.8214, 0.0415], ["Ti", 0.6218, 0.236, 0.9342], ["O", 0.8824, 0.9016, 0.2903], ["O", 0.6272, 0.0731, 0.9017], ["Ti", 0.9542, 0.0221, 0.8304], ["Ti", 0.3745, 0.3885, 0.0849], ["O", 0.2305, 0.4761, 0.0414], ["O", 0.0964, 0.9752, 0.9531], ["O", 0.8327, 0.6253, 0.9655], ["O", 0.6055, 0.8611, 0.4194], ["O", 0.4486, 0.5027, 0.6629]]}, "run_times": ["r²SCAN and HSE06 on the channel's crystal in our DFT code (4 atoms): 11 s on 16 vCPUs (Intel Xeon).", "melt, quench and vibrations of the glass with PET-MAD, 6 runs (114 atoms): 1,135 to 1,305 s each on 4 vCPUs (Intel Xeon).", "r²SCAN relaxation of the glass in our DFT code, 6 runs (114 atoms): 187 to 464 s each on 16 vCPUs (AMD EPYC).", "levels of the glass in our DFT code, once with HSE06 and twice with dielectric-dependent PBE0, 6 runs (114 atoms): 283 to 493 s each on 16 vCPUs (AMD EPYC, Intel Xeon).", "melt and quench of the insulator on the channel with PET-MAD, 10 runs (303 atoms): 964 to 3,722 s each on 16 vCPUs (AMD EPYC, Intel Xeon).", "r²SCAN relaxation of the stack in our DFT code, 10 runs (393 atoms): 334 to 691 s each on 16 vCPUs (AMD EPYC, Intel Xeon)."]}